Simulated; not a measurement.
{"formula": "Nb12PtAl3", "space_group": "Pmmm", "property": "electric field gradients and quadrupole couplings", "method": {"name": "r²SCAN", "program": "dft", "known_error": "These runs use's own PAW data, which differ from the ground state's."}, "notes": ["The gradients are for atoms at rest. Vzz is the tensor's principal value of largest size. A coupling is the size of eQVzz/h, for the isotope's tabulated quadrupole moment Q (Stone, IAEA, INDC(NDS)-0833, 2021). A site's number counts its element's sites in the structure's order.", "Spin–orbit coupling is left out, which can move the gradients at and beside Pt. In our tests it moved some heavy elements' by next to nothing, and Bi's in Bi₂Se₃ by over half.", "We haven't compared a gradient at Pt with measurement, so the known error doesn't cover it."], "caution": "Some of these results are doubtful; see the notes after them.", "structure": {"cell": {"a": 5.163, "b": 5.182, "c": 10.387}, "sites": [["Nb", "2m", 0, 0.2523, 0], ["Nb", "2n", 0, 0.2444, 0.5], ["Nb", "2s", 0.5, 0, 0.1199], ["Nb", "2s", 0.5, 0, 0.3709], ["Nb", "4x", 0.2495, 0.5, 0.249], ["Pt", "1f", 0.5, 0.5, 0], ["Al", "1h", 0.5, 0.5, 0.5], ["Al", "2q", 0, 0, 0.2516]], "relaxed_in": "r²SCAN", "starting_structure": "a calculated one from the Alexandria database"}, "values": {"sites": {"Nb1": {"Vzz_1e21_V_per_m2": 5.55, "asymmetry": 0.88, "isotope": "93Nb", "quadrupole_coupling_size_MHz": 43.0, "highest_NQR_line_MHz": 6.69}, "Nb2": {"Vzz_1e21_V_per_m2": 16.1, "asymmetry": 0.2, "isotope": "93Nb", "quadrupole_coupling_size_MHz": 125, "highest_NQR_line_MHz": 20.7}, "Nb3": {"Vzz_1e21_V_per_m2": 12.7, "asymmetry": 0.11, "isotope": "93Nb", "quadrupole_coupling_size_MHz": 98.1, "highest_NQR_line_MHz": 16.3}, "Nb4": {"Vzz_1e21_V_per_m2": 9.1, "asymmetry": 0.12, "isotope": "93Nb", "quadrupole_coupling_size_MHz": 70.4, "highest_NQR_line_MHz": 11.7}, "Nb5": {"Vzz_1e21_V_per_m2": 12.6, "asymmetry": 0.05, "isotope": "93Nb", "quadrupole_coupling_size_MHz": 97.7, "highest_NQR_line_MHz": 16.3}, "Pt": {"Vzz_1e21_V_per_m2": -1.82, "asymmetry": 0.8, "Vzz_axis": "along b"}, "Al1": {"Vzz_1e21_V_per_m2": -0.14, "asymmetry": 0.28, "isotope": "27Al", "quadrupole_coupling_size_MHz": 0.489, "highest_NQR_line_MHz": 0.144}, "Al2": {"Vzz_1e21_V_per_m2": -0.09, "asymmetry": 0.96, "isotope": "27Al", "quadrupole_coupling_size_MHz": 0.31, "highest_NQR_line_MHz": 0.083}}}, "ground_state": {"method": "r²SCAN", "program": "dft", "energy_above_hull_meV_per_atom": 16, "magnetic_order": "none"}, "notes_on_the_results": {"notes": ["By Löwdin's projections in the DFT code, Pt's d orbitals hold 8.70 electrons, and dxy + dx²−y² − (dxz + dyz)/2 − dz² is 0.00, with z along the axis of Vzz. These counts move charge from anions to cations, so they compare only between sites with like neighbours, and to about 0.03 electron. A positive imbalance makes Vzz more positive, but uneven p orbitals, which aren't counted, often outweigh it.", "The gradient at Pt is what is left of large parts that cancel.", "At Nb1, Nb2, Nb3, Nb4, Nb5, Al1 and Al2, a coarser mesh of k-points may change the gradient by up to a quarter, or by 0.04 × 10²¹ V/m² where it is small.", "Where the asymmetry is near 1, Vzz's sign and axis say little."]}, "run_times": {"this_property": ["r²SCAN single point with electric field gradients (16 atoms, 648 k-points): 2.9 min on 4 vCPUs (Intel Xeon).", "r²SCAN single point with electric field gradients on a coarser k-mesh as a check (16 atoms, 320 k-points): 45 s on 4 vCPUs (Intel Xeon).", "r²SCAN single point (16 atoms, 320 k-points): 18 s on 16 vCPUs (AMD EPYC).", "Together these used 19 vCPU-minutes."]}}